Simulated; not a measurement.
{"formula": "AcV3(BO3)4", "space_group": "R3", "property": "electric field gradients and quadrupole couplings", "method": {"name": "r²SCAN+U (U = 1 eV on V)", "program": "dft", "known_error": "In our tests on 74 crystals, none a known magnet or with a U, 83 quadrupole couplings lay typically 10% from the measured ones, but small ones can be far off, and in four salts with nearly degenerate d orbitals Fe's Mössbauer splittings were mostly 1.6 to 3 times too large."}, "notes": ["The gradients are for atoms at rest. Vzz is the tensor's principal value of largest size. A coupling is the size of eQVzz/h, for the isotope's tabulated quadrupole moment Q (Stone, IAEA, INDC(NDS)-0833, 2021). A site's number counts its element's sites in the structure's order.", "We haven't compared a gradient at Ac with measurement, so the known error doesn't cover it.", "The gradients are those of the magnetic state, whose order, uneven filling of the orbitals or slight distortion can give a site a gradient or an asymmetry that the structure's symmetry forbids. Where it makes a site's atoms differ, the largest is given. An NQR line leaves out the hyperfine field of that order, which would split it.", "The values leave out spin–orbit coupling.", "The remaining notes are on the crystal's structure and ground state.", "In our tests on oxides, the gap in r²SCAN with a U missed measured ones by 0.5 eV on average, and was about as often too wide as too narrow.", "r²SCAN+U can choose the wrong magnetic order, or give one to a crystal that really has none.", "With a U, an order of the d orbitals can distort a crystal far more than it really does."], "caution": "Some of these results are doubtful; see the notes after them.", "values": {"sites": {"Ac": {"Vzz_1e21_V_per_m2": -10.2, "asymmetry": 0.0}, "V": {"Vzz_1e21_V_per_m2": -10.2, "asymmetry": 0.47, "isotope": "51V", "quadrupole_coupling_size_MHz": 12.9, "highest_NQR_line_MHz": 2.69}, "B1": {"Vzz_1e21_V_per_m2": 2.82, "asymmetry": 0.0, "Vzz_axis": "along c", "isotope": "11B", "quadrupole_coupling_size_MHz": 2.76, "highest_NQR_line_MHz": 1.38}, "B2": {"Vzz_1e21_V_per_m2": 2.68, "asymmetry": 0.15, "Vzz_axis": "at 88° to its shortest bond (to O)", "isotope": "11B", "quadrupole_coupling_size_MHz": 2.63, "highest_NQR_line_MHz": 1.32}, "O1": {"Vzz_1e21_V_per_m2": 5.78, "asymmetry": 0.97, "isotope": "17O", "quadrupole_coupling_size_MHz": 3.58, "highest_NQR_line_MHz": 0.951}, "O2": {"Vzz_1e21_V_per_m2": -6.77, "asymmetry": 0.85, "isotope": "17O", "quadrupole_coupling_size_MHz": 4.19, "highest_NQR_line_MHz": 1.14}, "O3": {"Vzz_1e21_V_per_m2": 6.25, "asymmetry": 0.68, "isotope": "17O", "quadrupole_coupling_size_MHz": 3.87, "highest_NQR_line_MHz": 1.08}, "O4": {"Vzz_1e21_V_per_m2": -7.23, "asymmetry": 0.73, "isotope": "17O", "quadrupole_coupling_size_MHz": 4.48, "highest_NQR_line_MHz": 1.24}}}, "structure": {"cell": {"a": 9.679, "c": 7.77}, "sites": [["Ac", "3a", 0, 0, 0], ["V", "9b", 0.0074, 0.559, 0.0244], ["B", "3a", 0, 0, 0.5143], ["B", "9b", 0.1107, 0.3381, 0.8522], ["O", "9b", 0.0105, 0.5895, 0.5333], ["O", "9b", 0.0262, 0.2101, 0.205], ["O", "9b", 0.1327, 0.4354, 0.4866], ["O", "9b", 0.1447, 0.1424, 0.5173]], "relaxed_in": "r²SCAN+U (U = 1 eV on V)", "starting_structure": "a calculated one from the Alexandria database"}, "ground_state": {"method": "r²SCAN+U", "program": "dft", "energy_above_hull_meV_per_atom": 28, "magnetic_order": "ferromagnetic"}, "notes_on_the_results": {"notes": ["By Löwdin's projections, B1's p orbital along the axis of Vzz holds 0.49 electrons, and the two across it 0.63 each on average; B2's p orbital along the axis of Vzz holds 0.52 electrons, and the two across it 0.64 each on average. These counts move charge from anions to cations, so they compare only between sites with like neighbours, and to about 0.03 electron. In our tests an imbalance of under 0.2 electron followed the gradient poorly.", "Where the asymmetry is near 1, Vzz's sign and axis say little.", "The remaining notes are on the crystal's structure and ground state.", "The crystal's relaxation began in space group R32 with 20 atoms in the primitive cell, and didn't keep that symmetry.", "The electrons with a U may settle in several states, and this is the lowest that a search found in this cell."]}, "run_times": {"this_property": ["r²SCAN+U single point with electric field gradients (20 atoms, 256 k-points, spin-polarised): 27 s on 16 vCPUs (AMD EPYC).", "r²SCAN+U single point (20 atoms, 256 k-points, spin-polarised): 86 s on 16 vCPUs (Intel Xeon).", "Together these used 30 vCPU-minutes."]}}